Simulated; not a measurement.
{"formula": "NaNiAsO4", "space_group": "R-3", "property": "electric field gradients and quadrupole couplings", "method": {"name": "r²SCAN+U (U = 2.4 eV on Ni)", "program": "our DFT code", "known_error": "In our tests on 74 crystals, none a known magnet or with a U, 83 quadrupole couplings lay typically 10% from the measured ones, but small ones can be far off, and in four salts with nearly degenerate d orbitals Fe's Mössbauer splittings were mostly 1.6 to 3 times too large."}, "notes": ["The gradients are for atoms at rest. Vzz is the tensor's principal value of largest size. A coupling is the size of eQVzz/h, for the isotope's tabulated quadrupole moment Q (Stone, IAEA, INDC(NDS)-0833, 2021). A site's number counts its element's sites in the structure's order.", "The gradient at Ni is less sure than the known error says. In our repeats of gradients over 0.3 × 10²¹ V/m² that passed our other checks, our DFT code's and VASP's sizes differed by over a quarter at 17 of 48 sites of Ni and 12 of 44 of Ir, against 4% of all others.", "The gradients are those of the magnetic state, whose order, uneven filling of the orbitals or slight distortion can give a site a gradient or an asymmetry that the structure's symmetry forbids. Where it makes a site's atoms differ, the largest is given. An NQR line leaves out the hyperfine field of that order, which would split it.", "The remaining notes are on the crystal's structure and ground state.", "In our tests on oxides of divalent Mn or Ni, the gap in r²SCAN with a U was mostly too narrow, by up to 1.8 eV.", "r²SCAN+U can choose the wrong magnetic order, or give one to a crystal that really has none."], "structure": {"cell": {"a": 4.955, "c": 26.396}, "sites": [["Na", "6c", 0, 0, 0.2129], ["Ni", "6c", 0, 0, 0.3357], ["As", "6c", 0, 0, 0.0664], ["O", "6c", 0, 0, 0.129], ["O", "18f", -0.0007, 0.3434, 0.3791]], "relaxed_in": "r²SCAN+U (U = 2.4 eV on Ni)", "starting_structure": "a calculated one from the Materials Project"}, "values": {"sites": {"Na": {"Vzz_1e21_V_per_m2": -1.77, "asymmetry": 0.0, "isotope": "23Na", "quadrupole_coupling_size_MHz": 4.44, "highest_NQR_line_MHz": 2.22}, "Ni": {"Vzz_1e21_V_per_m2": -0.121, "asymmetry": 0.04, "isotope": "61Ni", "quadrupole_coupling_size_MHz": 0.475, "highest_NQR_line_MHz": 0.238}, "As": {"Vzz_1e21_V_per_m2": -7.34, "asymmetry": 0.0, "Vzz_axis": "along c (towards a neighbouring O)", "isotope": "75As", "quadrupole_coupling_size_MHz": 55.2, "highest_NQR_line_MHz": 27.6}, "O1": {"Vzz_1e21_V_per_m2": 12.6, "asymmetry": 0.0, "isotope": "17O", "quadrupole_coupling_size_MHz": 7.82, "highest_NQR_line_MHz": 2.35}, "O2": {"Vzz_1e21_V_per_m2": 13.1, "asymmetry": 0.22, "isotope": "17O", "quadrupole_coupling_size_MHz": 8.08, "highest_NQR_line_MHz": 2.4}}}, "ground_state": {"method": "r²SCAN+U", "program": "our DFT code", "energy_above_hull_meV_per_atom": 0, "magnetic_order": "antiferromagnetic"}, "notes_on_the_results": {"notes": ["By Löwdin's projections, As's p orbital along the axis of Vzz holds 0.69 electrons, and the two across it 0.68 each on average. These counts move charge from anions to cations, so they compare only between sites with like neighbours, and to about 0.03 electron. In our tests an imbalance of under 0.2 electron followed the gradient poorly."]}, "run_times": {"this_property": ["Our DFT code, r²SCAN+U single point with electric field gradients (28 atoms, 128 k-points, spin-polarised): 61 s on 16 vCPUs (AMD EPYC).", "Our DFT code, r²SCAN+U single point (28 atoms, 128 k-points, spin-polarised): 75 s on 16 vCPUs (AMD EPYC).", "Together these used 36 vCPU-minutes."]}}